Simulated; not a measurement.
{"material": "amorphous SiO₂/largely crystalline HfO₂ with an oxide layer of 75% Sc and 25% C", "family": "dipole layers between amorphous silica and largely crystalline hafnia", "design": {"dopant": "Sc", "codopant": "C", "share": 25}, "added_cations_1e14_per_cm2": {"C": 1.81, "Sc": 5.44}, "method": "Learned potentials made this structure. NEP89 quenched the two films, and PET-MAD relaxed them, and then, with every mass set to 25 u, melted the middle of the stack at 5000 K, held it at 3200 K for 4.5 ps, cooled it to 1400 K in 9 ps and then to 100 K, and relaxed it. r²SCAN at 500 eV (PAW, Γ point, dipole correction) then relaxed it for up to 12 steps, towards 0.12 eV/Å. Atoms tagged 0 stayed where the potentials put them, and those tagged 2 moved as one body. The undoped stacks' and crystalline oxides' values were calculated beforehand in the DFT code, with the same PAW files. A threshold shift is the vacuum step of a blank, which is the same stack with a layer of HfO₂, less this stack's. In trials with C alone, no chain of bonds joined the silica to the hafnia in 12 of 16 cells. The shift of such a cell is that of two separate faces with the oxide between them, and not of a bonded gate stack. About half of the carbon was free CO₂.", "check_against_measurements": "This method missed its check: for six elements, differences between mean shifts were 0.32 V off, where 0.25 was allowed and predicting no change gives 0.44. That supports a large change's direction, and not its size. The other quantities are unchecked. No measured shift was compared for C. Measured with Sc alone, in other stacks: −0.05 V for a whole film of its oxide, with fixed charge taken out (Adachi et al., ECS Transactions 11(4), 157, 2007).", "limits": "There is no silicon channel, gate metal or fixed charge, and the layer was put at the interface by hand. The potentials have no explicit long-range electrostatics. PET-MAD's energies favour large dipoles more than r²SCAN's do, so it probably exaggerates differences between layers. The slab's free faces can set its gap. The melt's height is fixed by an assumed volume for each oxide, which the added thickness mostly repeats.", "note": "This is one small glass. Its step scatters from glass to glass by 0.6 to 1.2 V, depending on the layer, so only the mean of many is a prediction. A state's shares are as the DFT code divides it among the atoms, and another division would give other shares.", "zero_of_the_shifts": "The blank only adds HfO₂ to HfO₂, which should shift nothing, yet its vacuum step lies 0.26 ± 0.05 V from that of the stack with no layer, for an unknown cause. So the zero of these shifts is unsure by about that much, and those from the blank were mostly more negative than the measured ones. This layer's mean shift is negative from the blank and positive from the stack with no layer, so the calculation doesn't show which way it moves a threshold.", "threshold_shift_of_all_cells_V": {"mean": -0.112, "standard_error": 0.085, "cells": 128, "mean_from_the_stack_with_no_layer": 0.152}, "r2SCAN": {"vacuum_step_hafnia_less_silica_eV": -3.189, "slab_gap_eV": 3.036, "highest_filled_state_shares": {"Si": 0.03, "O": 0.96, "Hf": 0.0, "Sc": 0.01, "C": 0.0}, "lowest_empty_state_shares": {"Si": 0.0, "O": 0.4, "Hf": 0.58, "Sc": 0.02, "C": 0.0}, "threshold_shift_V": 1.348, "largest_force_left_eV_per_angstrom": 0.088, "dopants": {"C": {"effective_coordination_number": 2.94, "oxygen_bond_angstrom": 1.281, "share_of_its_oxygens_on_Si": 0.0, "share_of_its_oxygens_on_Hf": 0.83}, "Sc": {"effective_coordination_number": 4.88, "oxygen_bond_angstrom": 2.071, "share_of_its_oxygens_on_Si": 0.32, "share_of_its_oxygens_on_Hf": 0.64}}, "Si_O_Si_bridges": 43, "oxygens_on_one_Si": 10, "O_O_bonds": 0}, "structure_from_the_learned_potentials": {"cell_angstrom": [10.5, 10.5, 29.0], "elements": "Si O O O O Si Si O O O Si O Si O O Si Si O Si Si O O O O O O O Si O O Si O O O O O O O Si O Si Si O O Si O Si O O O O Si O O O O Si O O O Si O O Si O O Si O O Si Si Si O O O O Hf O O Hf Hf O O O O O Hf O O O O O Hf O O O Hf O O O O O O Hf O O Hf Hf Hf O O O O O Hf O O Hf Hf Hf O O Hf O O Hf O O O O Hf Hf O O Hf O Hf O Hf Hf O Hf Hf O O Sc O O O Sc O O Sc O O O C Sc O O Sc C O O Sc", "tags": "111110100100100011010101010011010011110010011010100100100001111001011011112111211211121112121122212211112122121221111112222221212122112222122222111111111111111111111", "positions_angstrom": [[10.412, 3.991, 15.359], [10.113, 6.978, 12.76], [4.182, 0.045, 10.78], [8.88, 0.268, 10.27], [9.748, 3.963, 16.879], [1.683, 9.349, 5.79], [9.298, 6.562, 9.51], [3.358, 4.165, 8.386], [4.925, 0.256, 5.547], [7.543, 6.372, 12.822], [9.61, 0.079, 5.974], [5.833, 0.377, 8.014], [3.457, 1.411, 11.206], [0.012, 7.313, 8.666], [5.95, 8.423, 5.218], [5.747, 9.278, 8.284], [8.676, 1.857, 9.826], [0.717, 4.101, 12.143], [7.364, 8.308, 6.062], [7.188, 1.415, 12.178], [2.105, 6.207, 7.633], [2.26, 8.584, 11.114], [8.967, 1.576, 5.796], [8.642, 0.957, 12.722], [4.511, 8.769, 7.339], [5.906, 8.953, 9.829], [7.072, 8.589, 7.645], [4.584, 9.181, 5.745], [10.034, 2.703, 10.161], [2.077, 0.832, 11.793], [1.116, 0.447, 8.095], [4.682, 8.178, 11.88], [8.209, 4.13, 6.486], [3.106, 8.949, 5.067], [8.299, 8.948, 12.496], [4.486, 2.186, 14.955], [7.398, 2.257, 10.79], [6.278, 0.062, 12.047], [8.014, 2.541, 6.718], [8.266, 6.064, 8.387], [8.66, 7.379, 12.215], [0.682, 6.831, 7.262], [0.907, 7.991, 6.183], [0.142, 9.761, 11.954], [5.322, 9.519, 11.222], [1.533, 2.036, 8.08], [9.114, 10.178, 11.82], [8.243, 2.182, 8.29], [1.428, 4.762, 9.731], [2.145, 10.183, 7.102], [6.48, 2.259, 6.31], [1.474, 9.976, 11.102], [10.131, 0.107, 7.532], [10.202, 5.732, 6.606], [4.149, 2.405, 12.265], [7.892, 6.78, 5.893], [8.597, 5.654, 6.837], [3.987, 2.076, 7.12], [8.492, 9.428, 5.654], [8.632, 7.541, 10.569], [3.302, 7.372, 11.41], [3.461, 6.503, 9.976], [9.571, 5.234, 10.383], [5.31, 1.259, 6.751], [0.48, 10.253, 5.096], [3.413, 2.168, 9.818], [3.064, 2.584, 8.318], [1.22, 10.344, 9.558], [2.749, 6.431, 12.568], [2.675, 5.5, 8.953], [4.984, 2.819, 13.56], [0.23, 4.129, 10.627], [6.584, 2.48, 13.239], [0.615, 2.518, 15.299], [1.96, 9.37, 22.12], [0.269, 8.017, 20.092], [7.066, 9.474, 17.629], [8.681, 8.783, 18.713], [8.958, 9.37, 22.118], [3.661, 9.074, 18.314], [1.856, 6.811, 19.806], [3.71, 9.044, 23.932], [5.216, 10.418, 18.082], [3.717, 5.328, 20.124], [0.188, 0.155, 20.265], [1.955, 1.397, 21.918], [0.088, 4.132, 18.749], [1.826, 2.75, 18.02], [3.586, 2.587, 20.024], [5.459, 4.118, 22.118], [0.293, 2.686, 20.095], [8.96, 4.122, 22.121], [5.409, 6.565, 19.838], [8.545, 3.371, 19.132], [3.708, 1.351, 23.872], [0.208, 6.603, 23.883], [3.71, 10.483, 22.402], [6.903, 8.257, 16.176], [7.209, 6.602, 23.878], [1.96, 4.122, 22.116], [0.131, 5.503, 20.284], [7.167, 0.538, 20.287], [3.728, 0.093, 20.212], [5.28, 1.313, 19.591], [0.212, 3.792, 23.931], [3.923, 7.754, 16.766], [5.458, 7.897, 23.508], [0.208, 10.485, 22.402], [7.743, 4.542, 17.646], [7.208, 3.792, 23.933], [10.097, 0.989, 17.964], [0.208, 9.045, 23.931], [8.956, 1.398, 21.921], [5.911, 5.357, 18.256], [3.5, 3.994, 18.523], [3.654, 7.846, 19.885], [6.86, 5.204, 15.896], [9.01, 1.466, 19.72], [9.007, 7.04, 19.863], [8.958, 7.898, 23.509], [8.96, 6.649, 21.924], [3.71, 6.602, 23.88], [5.458, 2.646, 23.508], [5.456, 1.397, 21.922], [0.208, 1.352, 23.874], [1.925, 1.42, 19.806], [7.207, 9.043, 23.932], [2.133, 0.063, 18.194], [5.456, 6.645, 21.924], [9.077, 5.908, 18.239], [8.959, 2.646, 23.507], [1.958, 7.899, 23.512], [5.047, 2.773, 18.022], [7.273, 5.977, 20.348], [0.209, 5.237, 22.409], [5.46, 9.368, 22.116], [3.71, 5.235, 22.407], [7.21, 1.35, 23.879], [1.078, 1.177, 16.618], [7.209, 5.234, 22.406], [1.958, 6.649, 21.927], [1.959, 2.646, 23.504], [7.21, 10.484, 22.405], [3.709, 3.792, 23.932], [5.899, 8.005, 18.562], [5.706, 6.833, 16.649], [5.264, 4.367, 13.997], [1.765, 7.967, 18.079], [0.248, 9.62, 16.356], [1.011, 5.738, 13.168], [7.27, 2.733, 16.444], [1.491, 8.055, 15.299], [7.371, 4.79, 13.86], [7.358, 0.519, 16.03], [1.059, 5.191, 15.268], [1.752, 5.363, 18.297], [7.387, 1.503, 16.796], [2.268, 6.476, 16.487], [9.23, 4.285, 14.33], [2.07, 10.239, 15.36], [5.198, 3.651, 16.028], [1.299, 9.244, 15.626], [3.79, 4.952, 16.678], [7.478, 1.213, 18.076], [0.22, 9.394, 18.551]]}, "structure_after_r2SCAN": {"cell_angstrom": [10.5, 10.5, 29.0], "elements": "Si O O O O Si Si O O O Si O Si O O Si Si O Si Si O O O O O O O Si O O Si O O O O O O O Si O Si Si O O Si O Si O O O O Si O O O O Si O O O Si O O Si O O Si O O Si Si Si O O O O Hf O O Hf Hf O O O O O Hf O O O O O Hf O O O Hf O O O O O O Hf O O Hf Hf Hf O O O O O Hf O O Hf Hf Hf O O Hf O O Hf O O O O Hf Hf O O Hf O Hf O Hf Hf O Hf Hf O O Sc O O O Sc O O Sc O O O C Sc O O Sc C O O Sc", "tags": "111110100100100011010101010011010011110010011010100100100001111001011011112111211211121112121122212211112122121221111112222221212122112222122222111111111111111111111", "positions_angstrom": [[10.134, 4.206, 15.345], [9.978, 7.017, 12.765], [4.112, 0.025, 10.726], [8.83, 0.321, 10.284], [9.447, 4.243, 16.858], [1.683, 9.349, 5.79], [9.285, 6.594, 9.496], [3.358, 4.165, 8.386], [4.925, 0.256, 5.547], [7.392, 6.458, 12.72], [9.61, 0.079, 5.974], [5.833, 0.377, 8.014], [3.39, 1.38, 11.188], [0.012, 7.313, 8.666], [5.95, 8.423, 5.218], [5.747, 9.278, 8.284], [8.638, 1.907, 9.834], [0.667, 4.145, 12.168], [7.364, 8.308, 6.062], [7.12, 1.457, 12.18], [2.105, 6.207, 7.633], [2.179, 8.57, 11.121], [8.967, 1.576, 5.796], [8.566, 0.989, 12.742], [4.511, 8.769, 7.339], [5.886, 8.954, 9.837], [7.072, 8.589, 7.645], [4.584, 9.181, 5.745], [9.994, 2.75, 10.18], [2.03, 0.8, 11.816], [1.116, 0.447, 8.095], [4.624, 8.213, 11.896], [8.209, 4.13, 6.486], [3.106, 8.949, 5.067], [8.197, 8.999, 12.465], [4.351, 2.253, 14.995], [7.361, 2.315, 10.809], [6.194, 0.115, 12.03], [8.014, 2.541, 6.718], [8.266, 6.064, 8.387], [8.558, 7.438, 12.159], [0.682, 6.831, 7.262], [0.907, 7.991, 6.183], [0.064, 9.775, 11.962], [5.272, 9.538, 11.203], [1.533, 2.036, 8.08], [9.045, 10.222, 11.818], [8.243, 2.182, 8.29], [1.428, 4.759, 9.744], [2.145, 10.183, 7.102], [6.48, 2.259, 6.31], [1.401, 9.968, 11.105], [10.131, 0.107, 7.532], [10.202, 5.732, 6.606], [4.074, 2.339, 12.284], [7.892, 6.78, 5.893], [8.597, 5.654, 6.837], [3.987, 2.076, 7.12], [8.492, 9.428, 5.654], [8.599, 7.596, 10.525], [3.258, 7.393, 11.412], [3.434, 6.506, 10.003], [9.583, 5.301, 10.413], [5.31, 1.259, 6.751], [0.48, 10.253, 5.096], [3.38, 2.188, 9.834], [3.064, 2.584, 8.318], [1.184, 10.353, 9.566], [2.7, 6.485, 12.603], [2.675, 5.5, 8.953], [4.882, 2.791, 13.568], [0.211, 4.163, 10.634], [6.481, 2.493, 13.259], [0.351, 2.742, 15.328], [1.606, 9.657, 22.135], [-0.082, 8.27, 20.108], [6.71, 9.726, 17.665], [8.316, 9.026, 18.753], [8.605, 9.657, 22.134], [3.332, 9.311, 18.32], [1.508, 7.073, 19.808], [3.356, 9.331, 23.948], [4.846, 10.712, 18.077], [3.396, 5.583, 20.11], [-0.161, 0.416, 20.284], [1.602, 1.685, 21.934], [-0.265, 4.397, 18.751], [1.491, 2.98, 18.028], [3.234, 2.847, 20.02], [5.105, 4.406, 22.134], [-0.057, 2.946, 20.093], [8.606, 4.409, 22.137], [5.064, 6.835, 19.831], [8.211, 3.619, 19.097], [3.355, 1.638, 23.888], [-0.146, 6.89, 23.898], [3.357, 10.77, 22.417], [6.61, 8.47, 16.25], [6.856, 6.889, 23.893], [1.607, 4.409, 22.132], [-0.215, 5.759, 20.303], [6.808, 0.805, 20.302], [3.383, 0.361, 20.242], [4.935, 1.577, 19.59], [-0.142, 4.079, 23.947], [3.578, 7.958, 16.802], [5.105, 8.185, 23.524], [-0.146, 10.772, 22.418], [7.431, 4.791, 17.574], [6.854, 4.079, 23.949], [9.753, 1.219, 17.975], [-0.145, 9.333, 23.947], [8.603, 1.685, 21.937], [5.653, 5.698, 18.235], [3.156, 4.228, 18.512], [3.288, 8.102, 19.909], [6.518, 5.419, 15.847], [8.667, 1.728, 19.709], [8.657, 7.283, 19.873], [8.605, 8.185, 23.524], [8.607, 6.936, 21.94], [3.357, 6.889, 23.896], [5.105, 2.934, 23.523], [5.103, 1.684, 21.937], [-0.145, 1.639, 23.89], [1.576, 1.672, 19.814], [6.854, 9.33, 23.948], [1.788, 0.306, 18.231], [5.103, 6.932, 21.94], [8.75, 6.142, 18.263], [8.606, 2.934, 23.523], [1.604, 8.186, 23.528], [4.77, 3.076, 18.063], [6.918, 6.258, 20.38], [-0.144, 5.524, 22.425], [5.106, 9.656, 22.132], [3.356, 5.523, 22.422], [6.856, 1.638, 23.894], [0.741, 1.382, 16.633], [6.856, 5.521, 22.422], [1.604, 6.936, 21.943], [1.606, 2.934, 23.52], [6.857, 10.772, 22.42], [3.355, 4.08, 23.948], [5.484, 8.339, 18.608], [5.374, 7.06, 16.602], [5.071, 4.377, 13.931], [1.418, 8.219, 18.098], [-0.103, 9.837, 16.379], [0.923, 5.821, 13.118], [6.966, 2.958, 16.426], [1.131, 8.255, 15.337], [7.126, 4.923, 13.782], [6.989, 0.741, 16.028], [0.791, 5.385, 15.252], [1.421, 5.609, 18.306], [7.062, 1.728, 16.785], [1.932, 6.691, 16.492], [8.949, 4.427, 14.314], [1.762, 10.42, 15.441], [4.888, 3.853, 15.967], [0.956, 9.444, 15.671], [3.475, 5.167, 16.666], [7.165, 1.444, 18.069], [-0.132, 9.631, 18.568]]}, "run_times": ["melt and quench of 2 cells with the learned potential PET-MAD, 64 runs (165 atoms): 2,082 to 5,912 s each on 4 vCPUs (AMD EPYC, Intel Xeon).", "r²SCAN relaxation, 128 runs (165 atoms): 123 to 1,053 s each on 16 vCPUs (AMD EPYC, Intel Xeon).", "HSE06 single point, 4 runs (165 atoms): 531 to 640 s each on 16 vCPUs (AMD EPYC, Intel Xeon)."]}